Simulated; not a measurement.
{"formula": "Ba2RhIr3Sn4", "space_group": "P-4m2", "property": "optical response and colour of a metal", "method": {"name": "r²SCAN", "program": "our DFT code", "known_error": "In our tests on 21 metals, its reflectance near 633 nm missed the measured one by 4 percentage points in the median, but by 19 to 28 in copper, TiN and AuAl₂, and in an earlier test by 38 in VN."}, "notes": ["The spectrum is that of independent particles, without local fields or spin–orbit coupling. The free electrons' damping isn't calculated, but taken as 0.1 eV. The transitions between bands are smeared by 0.1 eV, and their lifetimes, which would smooth peaks and dips, are left out.", "A reflectance is a flat surface's at normal incidence, and the colour is that of its mirror reflection in daylight. They and ε are means over polarisations. The film is free-standing and has that mean ε, and the sunlight is AM1.5G. The sphere is far smaller than the wavelength, and a value for a range is a mean over photon energy.", "The lowest plasmon is taken as the first energy at which ε₁ rises through zero with an ε₂ under 2, or under 5 if that zero is sharp. The strongest peak of energy loss can lie far higher. Over 8 eV ε₁ often grazes zero, so the plasmon can be many eV wide, and another zero could have counted. Its energy hasn't been tested against measurement."], "structure": {"cell": {"a": 4.628, "c": 10.881}, "sites": [["Ba", "2g", 0, 0.5, 0.2457], ["Rh", "1a", 0, 0, 0], ["Ir", "1b", 0.5, 0.5, 0], ["Ir", "2g", 0, 0.5, 0.6276], ["Sn", "1c", 0.5, 0.5, 0.5], ["Sn", "1d", 0, 0, 0.5], ["Sn", "2g", 0, 0.5, 0.8772]], "relaxed_in": "r²SCAN", "starting_structure": "a calculated one from the Alexandria database"}, "values": {"unscreened_plasma_energy_of_free_electrons_eV": 3.31, "least_unscreened_plasma_energy_over_polarisations_eV": 1.73, "polarisation_of_plasmon_and_onset": "across c", "lowest_plasmon_eV": 11.9, "interband_onset_eV": null, "reflectance_percent": {"450 nm": 46, "550 nm": 56, "633 nm": 52, "650 nm": 52}, "permittivity_at_633_nm": {"ε1": -1.9, "ε2": 16}, "interband_ε2": {"0.5 eV": 61, "0.75 eV": 49, "1 eV": 43, "1.25 eV": 31, "1.5 eV": 19, "2 eV": 16, "3 eV": 8.4, "5 eV": 6.6}, "plasmonic_quality_−ε1/ε2_at_633_nm": 0.12, "colour_CIELAB": {"L*": 79, "a*": -5, "b*": 8, "C*": 9}, "sunlight_absorbed_by_an_opaque_piece_percent": 41, "daylight_through_a_10_nm_film_percent": 30, "width_of_hyperbolic_range_eV": 0.0, "absorption_of_a_small_sphere_in_water_um2_per_um3": {"400 to 700 nm": 24, "700 to 1350 nm": 5.9}, "mean_interband_ε2_from_800_to_2500_nm": 39}, "ground_state": {"method": "r²SCAN", "program": "our DFT code", "energy_above_hull_meV_per_atom": 6, "magnetic_order": "none"}, "repeats": [{"of": "a metal's optical spectrum", "report": ["Where the record gives no value, any figure that this repeat has for it isn't a value either.", "Optical spectrum by independent particles, in VASP with r²SCAN, on the structure that r²SCAN relaxed in our DFT code, without local fields or spin–orbit coupling. It takes from our DFT code what the highest bands add to ε₁. The free electrons' damping isn't calculated, but taken as 0.1 eV. VASP smears the transitions by 0.25 eV, against 0.1 in our DFT code, so more of the lowest ones' absorption can show at 0.5 eV.", "The free electrons' plasma energy is 3.31 eV (3.8 across c and 1.9 along c). The plasmon is given for light polarised across c, where the crystal conducts best. That polarisation's ε₁ first rises through zero at 3.76 eV, but with an ε₂ of 5.4 that is too damped to count as a plasmon. The lowest zero that is sharp, or has little loss, is the plasmon at 11.92 eV.", "The transitions between bands give a mean ε₂ of 61 at 0.5 eV, 40 at 1 eV, 15 at 2 eV, 8.3 at 3 eV and 6.5 at 5 eV. For light polarised across c, their ε₂ is already over 1 at 0.3 eV, the lowest energy that is looked at, so no onset is given. A clear window, in which it stays under 1 just above the plasmon, is looked for only where the plasmon lies under 5 eV.", "At 633 nm (1.96 eV) the mean ε is −3.2 + 15i, so that −ε₁/ε₂ is 0.20, and a flat surface reflects 54%, as a mean over polarisations.", "It reflects 46% at 450 nm, 54% at 550 nm and 55% at 650 nm. In daylight that is a lightness L* of 78, with a* = −2 (red is positive and green negative) and b* = 7 (yellow is positive and blue negative), for a chroma of 7.", "An opaque piece absorbs 41% of sunlight (AM1.5G), and a free film 10 nm thick, with its ε averaged over directions, would pass 31% of daylight.", "A sphere of it in water, far smaller than the wavelength, has a cross-section for absorption, in μm² for each μm³, of 24 from 400 to 700 nm and 5.8 from 700 to 1350 nm, as means over photon energy. It has no strong, clear peak between 0.5 and 5 eV, but rises to 49 by 5 eV. The sphere's plasmon needs ε₁ near −3.5 and a small ε₂.", "From 800 to 2500 nm the transitions between bands give a mean ε₂ of 39. Within that range their ε₂ is 61 at 0.5 eV, 49 at 0.75 eV, 40 at 1 eV, 31 at 1.25 eV and 21 at 1.5 eV.", "From 0.3 eV, the lowest energy that is looked at, to 0.95 eV, ε₁ is negative for one polarisation and positive for another, and that is the widest of several such stretches. But to count as hyperbolic it has to be larger in size than ε₂ in both, and no such range is 0.05 eV wide. Within that stretch it comes nearest at 0.38 eV, where ε is −57 + 95i across c and 42 + 71i along c.", "These values are from the mean of the spectra on several k-meshes, whose plasma energies are 3.3, 3.3 and 3.3 eV."]}], "notes_on_the_results": {"notes": ["The free electrons' plasma energy is 3.31 eV (3.9 across c and 1.7 along c). The plasmon is given for light polarised across c, where the crystal conducts best. That polarisation's ε₁ first rises through zero at 3.71 eV, but with an ε₂ of 5.2 that is too damped to count as a plasmon. The lowest zero that is sharp, or has little loss, is the plasmon at 11.90 eV.", "Up to 8 eV, the mean ε₂ of the transitions between bands has a local peak of 7.2 at 4.9 eV. For light polarised across c, the ε₂ of the transitions between bands is already over 1 at 0.3 eV, the lowest energy that is looked at, so no onset is given. A clear window, in which it stays under 1 just above the plasmon, is looked for only where the plasmon lies under 5 eV.", "At 633 nm, depending on the polarisation, it reflects 54% across c and 49% along c, a contrast of 5 points.", "Between 0.5 and 5 eV, a small sphere of it in water absorbs with its most prominent peak at 3.48 eV, where its cross-section for each volume is 52 μm² per μm³ and ε is −1.5 + 5.7i for the polarisation that absorbs most. The sphere's plasmon needs ε₁ near −3.5 and a small ε₂.", "From 3.07 eV to 3.71 eV, ε₁ is negative for one polarisation and positive for another, and that is the widest of several such stretches. But to count as hyperbolic it has to be larger in size than ε₂ in both, and no such range is 0.05 eV wide. Within that stretch it comes nearest at 3.50 eV, where ε is −1.4 + 5.6i across c and 1.3 + 4.9i along c."]}, "run_times": {"this_property": ["Our DFT code, r²SCAN single point with independent-particle optics (10 atoms, 256 k-points, 128-point k-mesh for the optics, 173 bands, k·p interpolation between the k-points): 2.7 min on 4 vCPUs (AMD EPYC)."]}}